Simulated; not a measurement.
{"material": "TiN(001) on Ta₂C(01−12) (anti-CdI₂ structure)", "family": "metal films on conducting carbides and nitrides", "design": {"metal": "TiN(001)", "substrate": "Ta2C(01-12)"}, "interface": "TiN(001) on Ta₂C(01−12) (anti-CdI₂ structure)", "metal_structure": "rock salt", "model": "A clean film on a clean face, at 0 K. It is strained to a common cell with at least six of its atoms to a layer, and never to a smaller one or a multiple of that, even where the two lattices match, so it usually meets the face at many different sites. The work of adhesion is the work to part them, or twice the metal's surface energy if that is less. The contact angle follows from it by the Young–Dupré equation.", "method": "r²SCAN+rVV10 with PAW at 450 eV, in the DFT code. The learned potential PET-MAD searched for the face's reconstruction and the film's placing, and DFT relaxed the lowest that it found, with the ceramic's lower half held and the film's outer layers rigid. There is no dipole correction. Each material's crystal and surface energy, and an insulator's band edges, were calculated once beforehand, and aren't among this design's timed runs.", "check_against_measurements": {"summary": "The work of adhesion was compared with published wetting, mostly read at second hand (Samsonov 1980, Xiao 1996, Nicholas 1998, Frage 2002, and others). Nearly all is of liquid drops, whose works were divided by 0.78, the median ratio of the liquids' measured tensions to the calculated surface energies. Only six pairs on these crystals were scored, too few for a verdict. Changes between Ag, Cu, Co and Ni on TiN were 0.89 J/m² off, against 1.68 for predicting none. The one change of substrate was 2.7 J/m² off, against a single doubtful angle for Co on ZrN, so the least change is supported only for a change of metal. On TiN and TiC, Ag, Cu, Co and Sn came out 0.5 to 1.2 J/m² too high. Pairs that reacted in the laboratory or were disputed were left out, though some are allowed here, such as Co on TiC. The angle was not scored, and the height is unchecked. Those six are all on the rock salt structure. Two that were found later, Cu on Mo₂C and Ag on Ti₂SnC, were missed by 0.1 and 0.2 J/m². The second was calculated to wet fully, so its value is just twice silver's surface energy. The other structures are unchecked, as are films of Sb, Bi and compounds.", "properties": {"work of adhesion": {"bar": "missed, with an error in a change of 1.30 J/m² where at most 0.45 was allowed, on 4 independent changes where 8 were needed", "least_change_taken_as_resolved": "1.5 J/m²"}}}, "warnings": ["The film is perfectly ordered, and none of its elements is let gather at a face. Its contact angle is only formal."], "caution": "Some of these results are doubtful; see the notes after them.", "work_of_adhesion_J_per_m2": 2.27, "work_to_part_J_per_m2": 2.27, "work_to_part_before_sides_relax_J_per_m2": 3.33, "work_to_part_by_PET_MAD_J_per_m2": 1.59, "contact_angle_degrees": 74, "metal_surface_energy_J_per_m2": 1.78, "ceramic_surface_energy_mean_of_both_faces_J_per_m2": 3.46, "first_layer_above_highest_ceramic_atom_angstrom": 2.15, "first_layer_to_nearest_ceramic_atom": {"N–Ta": {"least_angstrom": 2.13, "mean_angstrom": 2.85}, "N–C": {"least_angstrom": 2.8, "mean_angstrom": 3.34}, "Ti–Ta": {"least_angstrom": 2.74, "mean_angstrom": 2.86}, "Ti–C": {"least_angstrom": 2.29, "mean_angstrom": 3.23}}, "in_the_top_angstrom_of_a_cell_of_the_bare_face": "2 Ta and 1 C", "area_angstrom2": 67.9, "film_principal_strains": [0.0183, -0.0662], "angle_as_laid_between_film_shortest_in_plane_bond_and_face_shortest_repeat_degrees": 25.2, "k_mesh": [4, 3, 1], "crystals": ["Ta₂C is indexed in P-3m1, with a = 3.103 Å, c = 4.933 Å, as DFT relaxed it. It started from the Crystallography Open Database's entry 8101059, which PET-MAD relaxed first."], "structure_relaxed_by_PET_MAD": {"cell_angstrom": [[3.103, 7.295, 0.0], [-9.308, 0.0, 0.0], [0.0, 0.0, 27.342]], "elements": ["Ta", "Ta", "Ta", "C", "C", "C", "Ta", "Ta", "Ta", "Ta", "Ta", "Ta", "C", "C", "C", "Ta", "Ta", "Ta", "Ta", "Ta", "Ta", "C", "C", "C", "Ta", "Ta", "Ta", "Ta", "Ta", "Ta", "C", "C", "C", "Ta", "Ta", "Ta", "Ta", "Ta", "Ta", "C", "C", "C", "Ta", "Ta", "Ta", "Ti", "Ti", "Ti", "Ti", "Ti", "Ti", "Ti", "Ti", "N", "N", "N", "N", "N", "N", "N", "N", "Ti", "Ti", "Ti", "Ti", "Ti", "Ti", "Ti", "Ti", "N", "N", "N", "N", "N", "N", "N", "N", "Ti", "Ti", "Ti", "Ti", "Ti", "Ti", "Ti", "Ti", "N", "N", "N", "N", "N", "N", "N", "N", "Ti", "Ti", "Ti", "Ti", "Ti", "Ti", "Ti", "Ti", "N", "N", "N", "N", "N", "N", "N", "N"], "positions_angstrom": [[-4.653, 5.422, 5.5], [-1.55, 5.422, 5.5], [1.553, 5.422, 5.5], [-6.204, 3.929, 5.597], [-3.102, 3.929, 5.597], [0.001, 3.929, 5.597], [-4.653, 2.494, 6.101], [-1.55, 2.494, 6.101], [-7.756, 2.494, 6.101], [-6.205, 0.162, 7.158], [-3.102, 0.162, 7.158], [0.001, 0.162, 7.158], [-4.653, 5.945, 7.527], [-1.551, 5.945, 7.527], [1.552, 5.945, 7.527], [-6.205, 4.449, 7.847], [-3.102, 4.449, 7.847], [0.001, 4.449, 7.847], [-4.654, 2.131, 8.99], [-1.551, 2.131, 8.99], [-7.757, 2.131, 8.99], [-6.206, 0.624, 9.308], [-3.103, 0.624, 9.308], [-0.0, 0.624, 9.308], [-4.647, 6.423, 9.657], [-1.553, 6.429, 9.634], [1.546, 6.43, 9.658], [-6.221, 4.101, 10.789], [-3.11, 4.066, 10.786], [0.001, 4.081, 10.784], [-4.67, 2.609, 11.105], [-1.549, 2.591, 11.101], [-7.748, 2.616, 11.136], [-6.214, 1.116, 11.502], [-3.114, 1.11, 11.509], [0.023, 1.12, 11.476], [-4.641, 6.09, 12.57], [-1.615, 6.038, 12.482], [1.517, 6.166, 12.537], [-6.205, 4.753, 12.919], [-3.115, 4.579, 12.974], [-0.037, 4.727, 12.95], [-4.641, 3.112, 13.198], [-1.493, 3.142, 13.211], [-7.742, 3.334, 13.238], [-2.128, 1.115, 15.326], [-0.461, 4.885, 15.261], [-3.216, 4.035, 15.436], [-6.003, 2.931, 15.609], [0.584, 1.967, 15.487], [-4.915, 0.316, 14.789], [-4.393, 6.659, 15.596], [2.358, 5.647, 15.234], [0.221, 6.673, 15.362], [-1.34, 3.011, 15.348], [-4.107, 2.126, 15.248], [-6.758, 1.14, 15.502], [-0.15, 0.201, 15.488], [-2.433, 5.845, 15.532], [-5.134, 4.782, 15.514], [1.439, 3.848, 15.393], [-0.177, 0.249, 17.596], [1.394, 3.906, 17.552], [-1.324, 3.001, 17.47], [-4.031, 2.067, 17.495], [-6.727, 1.154, 17.64], [0.226, 6.654, 17.544], [-2.447, 5.758, 17.592], [-5.189, 4.806, 17.618], [-2.104, 1.179, 17.492], [-0.524, 4.821, 17.505], [-3.236, 3.907, 17.546], [-5.967, 2.985, 17.633], [0.609, 2.083, 17.568], [-4.792, 0.272, 17.624], [-4.418, 6.633, 17.608], [2.17, 5.718, 17.525], [-2.088, 1.172, 19.729], [-0.536, 4.819, 19.729], [-3.252, 3.908, 19.729], [-5.966, 2.996, 19.729], [0.627, 2.084, 19.729], [-4.803, 0.26, 19.729], [-4.415, 6.643, 19.729], [2.178, 5.731, 19.729], [0.239, 6.643, 19.729], [-1.312, 2.996, 19.729], [-4.027, 2.084, 19.729], [-6.742, 1.172, 19.729], [-0.149, 0.26, 19.729], [-2.476, 5.731, 19.729], [-5.191, 4.819, 19.729], [1.403, 3.908, 19.729], [-0.149, 0.26, 21.842], [1.403, 3.908, 21.842], [-1.312, 2.996, 21.842], [-4.027, 2.084, 21.842], [-6.742, 1.172, 21.842], [0.239, 6.643, 21.842], [-2.476, 5.731, 21.842], [-5.191, 4.819, 21.842], [-2.088, 1.172, 21.842], [-0.536, 4.819, 21.842], [-3.252, 3.908, 21.842], [-5.966, 2.996, 21.842], [0.627, 2.084, 21.842], [-4.803, 0.26, 21.842], [-4.415, 6.643, 21.842], [2.178, 5.731, 21.842]]}, "structure_relaxed_by_DFT": {"cell_angstrom": [[3.103, 7.295, 0.0], [-9.308, 0.0, 0.0], [0.0, 0.0, 27.342]], "elements": ["Ta", "Ta", "Ta", "C", "C", "C", "Ta", "Ta", "Ta", "Ta", "Ta", "Ta", "C", "C", "C", "Ta", "Ta", "Ta", "Ta", "Ta", "Ta", "C", "C", "C", "Ta", "Ta", "Ta", "Ta", "Ta", "Ta", "C", "C", "C", "Ta", "Ta", "Ta", "Ta", "Ta", "Ta", "C", "C", "C", "Ta", "Ta", "Ta", "Ti", "Ti", "Ti", "Ti", "Ti", "Ti", "Ti", "Ti", "N", "N", "N", "N", "N", "N", "N", "N", "Ti", "Ti", "Ti", "Ti", "Ti", "Ti", "Ti", "Ti", "N", "N", "N", "N", "N", "N", "N", "N", "Ti", "Ti", "Ti", "Ti", "Ti", "Ti", "Ti", "Ti", "N", "N", "N", "N", "N", "N", "N", "N", "Ti", "Ti", "Ti", "Ti", "Ti", "Ti", "Ti", "Ti", "N", "N", "N", "N", "N", "N", "N", "N"], "positions_angstrom": [[-4.653, 5.422, 5.5], [-1.55, 5.422, 5.5], [1.553, 5.422, 5.5], [-6.204, 3.929, 5.597], [-3.102, 3.929, 5.597], [0.001, 3.929, 5.597], [-4.653, 2.494, 6.101], [-1.55, 2.494, 6.101], [-7.756, 2.494, 6.101], [-6.205, 0.162, 7.158], [-3.102, 0.162, 7.158], [0.001, 0.162, 7.158], [-4.653, 5.945, 7.527], [-1.551, 5.945, 7.527], [1.552, 5.945, 7.527], [-6.205, 4.449, 7.847], [-3.102, 4.449, 7.847], [0.001, 4.449, 7.847], [-4.654, 2.131, 8.99], [-1.551, 2.131, 8.99], [-7.757, 2.131, 8.99], [-6.206, 0.624, 9.308], [-3.103, 0.624, 9.308], [0.0, 0.624, 9.308], [-4.649, 6.414, 9.626], [-1.554, 6.419, 9.61], [1.546, 6.42, 9.627], [-6.227, 4.101, 10.757], [-3.122, 4.066, 10.784], [-0.008, 4.086, 10.77], [-4.678, 2.602, 11.082], [-1.566, 2.593, 11.079], [-7.759, 2.612, 11.104], [-6.219, 1.102, 11.47], [-3.125, 1.093, 11.468], [0.004, 1.11, 11.459], [-4.692, 6.068, 12.544], [-1.667, 6.031, 12.488], [1.475, 6.147, 12.506], [-6.221, 4.714, 12.901], [-3.152, 4.552, 12.979], [-0.059, 4.706, 12.928], [-4.668, 3.078, 13.162], [-1.5, 3.109, 13.185], [-7.743, 3.289, 13.188], [-2.139, 1.13, 15.305], [-0.39, 4.865, 15.186], [-3.212, 4.065, 15.354], [-6.009, 2.97, 15.55], [0.581, 1.987, 15.422], [-4.915, 0.349, 14.768], [-4.38, 6.676, 15.523], [2.36, 5.668, 15.187], [0.252, 6.677, 15.344], [-1.337, 3.02, 15.306], [-4.094, 2.145, 15.237], [-6.736, 1.15, 15.492], [-0.141, 0.219, 15.48], [-2.415, 5.864, 15.489], [-5.131, 4.812, 15.48], [1.442, 3.851, 15.361], [-0.186, 0.264, 17.561], [1.397, 3.93, 17.488], [-1.326, 3.027, 17.391], [-4.012, 2.078, 17.434], [-6.708, 1.171, 17.586], [0.245, 6.662, 17.468], [-2.4, 5.758, 17.539], [-5.152, 4.811, 17.551], [-2.09, 1.198, 17.47], [-0.507, 4.828, 17.485], [-3.228, 3.923, 17.501], [-5.958, 3.006, 17.579], [0.62, 2.094, 17.518], [-4.778, 0.287, 17.584], [-4.401, 6.649, 17.555], [2.19, 5.731, 17.504], [-2.072, 1.184, 19.686], [-0.521, 4.832, 19.686], [-3.236, 3.92, 19.686], [-5.951, 3.008, 19.686], [0.643, 2.096, 19.686], [-4.787, 0.272, 19.686], [-4.399, 6.655, 19.686], [2.194, 5.743, 19.686], [0.255, 6.655, 19.686], [-1.296, 3.008, 19.686], [-4.011, 2.096, 19.686], [-6.726, 1.184, 19.686], [-0.133, 0.272, 19.686], [-2.46, 5.743, 19.686], [-5.175, 4.832, 19.686], [1.418, 3.92, 19.686], [-0.133, 0.272, 21.799], [1.418, 3.92, 21.799], [-1.296, 3.008, 21.799], [-4.011, 2.096, 21.799], [-6.726, 1.184, 21.799], [0.255, 6.655, 21.799], [-2.46, 5.743, 21.799], [-5.175, 4.832, 21.799], [-2.072, 1.184, 21.799], [-0.521, 4.832, 21.799], [-3.236, 3.92, 21.799], [-5.951, 3.008, 21.799], [0.643, 2.096, 21.799], [-4.787, 0.272, 21.799], [-4.399, 6.655, 21.799], [2.194, 5.743, 21.799]]}, "notes_on_the_results": {"known_limit": "Some atoms of the film's first layer have been pulled away from its other layers, to over 1.3 times their distance as laid. Parting the film just behind that layer wasn't calculated."}, "run_times": ["search of a film's placings with PET-MAD (109 atoms): 97 s on 16 vCPUs (Intel Xeon).", "r²SCAN+rVV10 relaxation of a slab, 5 runs (45 to 109 atoms): 47 to 416 s each on 16 vCPUs (AMD EPYC, Intel Xeon)."]}